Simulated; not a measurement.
{"formula": "MgSnF4", "space_group": "Cmc2_1", "property": "refractive index and optical absorption", "method": {"name": "r²SCAN by independent particles, moved to HSE06's gap, without excitons, local fields, phonons or spin–orbit coupling", "program": "dft", "known_error": "In our tests on 54 crystals with direct gaps over 1.2 eV, it missed the refractive index measured below the gap by 3% on average, while Abbe numbers were about a quarter too high, and absorption near the edge was often only half the measured."}, "notes": ["The onsets rest on HSE06's gap, which is too narrow in such halides, and leave out excitons, which lower a real edge and so take back part of that error. In our tests on five, that gap lay from 1.5 eV under the measured edge of absorption to 0.3 above it.", "Coordinates of k are in the reciprocal axes of the conventional cell.", "The remaining notes are on the crystal's structure and ground state.", "The gap of a halide in r²SCAN is typically 25 to 35% too narrow, by our tests."], "caution": "The crystal's structure or ground state is in some doubt; see the notes after the results.", "values": {"refractive_index_at_long_wavelengths": 1.65, "electronic_permittivity": 2.73, "refractive_index_at_589_nm": 1.68, "refractive_index_at_589_nm_by_polarisation": {"along a": 1.69, "along b": 1.68, "along c": 1.67}, "birefringence_at_long_wavelengths": 0.017, "birefringence_at_589_nm": 0.018, "abbe_number": 33, "onset_of_direct_absorption_at_1_per_μm_eV": 5.84, "onset_above_band_gap_eV": 0.21, "onset_of_direct_absorption_at_10_per_μm_eV": 5.96, "direct_absorption_at_589_nm_per_μm": 0, "efficiency_of_an_ideal_solar_cell_0.5_μm_thick_by_direct_absorption_percent": 0.0}, "structure": {"cell": {"a": 4.115, "b": 14.284, "c": 5.696}, "sites": [["Mg", "4a", 0, 0.0886, 0], ["Sn", "4a", 0, 0.3443, 0.0614], ["F", "4a", 0, 0.0132, 0.2747], ["F", "4a", 0, 0.1759, 0.7204], ["F", "4a", 0, 0.2059, 0.1893], ["F", "4a", 0, 0.3949, 0.4348]], "relaxed_in": "r²SCAN", "starting_structure": "a calculated one from the Alexandria database"}, "ground_state": {"method": "r²SCAN", "program": "dft", "energy_above_hull_meV_per_atom": 34, "magnetic_order": "none"}, "notes_on_the_results": {"notes": ["Every transition is moved up by 0.79 eV, which makes the least direct gap 5.84 eV, as in HSE06. The band gap in HSE06 is 5.62 eV, and without phonons nothing is absorbed between the two.", "The transition across r²SCAN's least direct gap, at a point near k = (0, 1, 0.43), is allowed: its Kane energy 2|p|²/m is 2.27 eV, as a mean over polarisations (0.00 along a, 0.00 along b and 6.8 along c). Another strong transition lies only 0.14 eV higher, and isn't counted.", "Some polarisation reaches 1 per μm at 5.84 eV, and at 6.06 eV all of them do, a spread of 0.23 eV. By axis, it is first reached at 6.06 eV along a, 5.88 eV along b and 5.84 eV along c.", "Up to 13 eV, the mean ε₂, smoothed by 0.1 eV, has peaks of 5.4 at 6.5 eV, 2.9 at 8.3 eV and 1.6 at 10.7 eV.", "The remaining notes are on the crystal's structure and ground state.", "Another structure of this formula, one from Alexandria in space group P-1, lies 6 meV per atom below the crystal."]}, "run_times": {"this_property": ["HSE06 single point with band energies (12 atoms, 36 k-points, bands at 8 k-points): 21 s on 16 vCPUs (AMD EPYC).", "r²SCAN single point with independent-particle optics (12 atoms, 135 k-points, 89 bands, k·p interpolation between the k-points): 44 s on 4 vCPUs (AMD EPYC).", "r²SCAN single point with independent-particle optics (12 atoms, 135 k-points, 1 k-point for the optics, 24 empty bands): 25 s on 4 vCPUs (AMD EPYC).", "Together these used 10 vCPU-minutes."]}}